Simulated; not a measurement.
{"formula": "Sb2AsS2", "space_group": "C2/m", "property": "Seebeck coefficient against doping and temperature", "of": {"carriers": "holes"}, "method": {"name": "Boltzmann equation at a constant relaxation time, on HSE06's bands with spin–orbit coupling, as our own script fitted them to its levels and r²SCAN's", "program": "The DFT code and BoltzTraP2 26.3.1", "known_error": "In our tests on 16 doped crystals with gaps under 1 eV in r²SCAN, it missed 66 measured coefficients by 20 μV/K in the median, and nine in ten by under 70. Our checks add no k-points between the lines that a note describes, so a value can occasionally be off by several times what they show, above all where many bands cross near an edge, as in a supercell."}, "notes": ["Each mass is that of one parabolic band with as many holes and the same conductivity or Seebeck coefficient. Those are of the holes alone, and count the undoped crystal's own among them.", "The values without an axis are for grains of all orientations side by side. In so low a symmetry the axes are the conductivity's principal ones, which are found anew at each doping and temperature.", "While one sign of carrier conducts, the coefficient depends on how the relaxation time changes with energy, and not on its length. The second set of values has scattering in proportion to the density of states, which in doped crystals missed measurements by more, nearly always falling short, and sometimes had the wrong sign.", "Doping only moves the Fermi level in the static crystal's bands, which is crude at 10²¹ per cm³. Phonon drag and polarons are left out, and whether the crystal can be so doped or so heated isn't calculated."], "caution": "Some of these results are doubtful; see the notes after them.", "structure": {"cell": {"a": 10.886, "b": 3.95, "c": 12.747, "beta": 116.44}, "sites": [["Sb", "4i", 0.0499, 0, 0.3301], ["Sb", "4i", 0.1909, 0, 0.1011], ["As", "4i", 0.3949, 0, 0.5117], ["S", "4i", 0.2037, 0, 0.7369], ["S", "4i", 0.3996, 0, 0.0747]], "relaxed_in": "r²SCAN+rVV10", "starting_structure": "a measured one from the Crystallography Open Database"}, "values": {"net_doping_per_cm3": [1e+18, 1e+19, 1e+20, 1e+21], "seebeck_coefficient_microvolt_per_K": {"300 K": [346, 161, 51, null], "600 K": [435, 250, 103, null], "900 K": [130, 303, 149, null]}, "seebeck_coefficient_with_scattering_by_density_of_states_microvolt_per_K": {"300 K": [302, 116, 14, null], "600 K": [376, 188, 38, null], "900 K": [194, 232, 69, null]}, "seebeck_coefficient_by_axis_microvolt_per_K": {"best conducting": {"300 K": [338, 153, 45, null], "600 K": [425, 238, 93, null], "900 K": [-47, 290, 138, null]}, "second": {"300 K": [356, 169, 52, null], "600 K": [436, 257, 101, null], "900 K": [355, 298, 138, null]}, "third": {"300 K": [357, 172, 62, null], "600 K": [458, 271, 124, null], "900 K": [289, 338, 180, null]}}, "conductivity_over_relaxation_time_1e18_per_ohm_m_s": {"300 K": [0.092, 0.89, 6.7, null], "600 K": [0.081, 0.78, 6.3, null], "900 K": [0.15, 0.68, 5.7, null]}, "conductivity_over_relaxation_time_by_axis_1e18_per_ohm_m_s": {"best conducting": {"300 K": [0.15, 1.4, 8.9, null], "600 K": [0.12, 1.1, 8.2, null], "900 K": [0.24, 0.94, 7.3, null]}, "second": {"300 K": [0.08, 0.8, 6.6, null], "600 K": [0.075, 0.73, 6.1, null], "900 K": [0.13, 0.66, 5.5, null]}, "third": {"300 K": [0.048, 0.48, 4.5, null], "600 K": [0.047, 0.47, 4.5, null], "900 K": [0.085, 0.46, 4.3, null]}}, "undoped_seebeck_coefficient_microvolt_per_K": {"300 K": -185, "600 K": -116, "900 K": -105}, "undoped_seebeck_coefficient_with_scattering_by_density_of_states_microvolt_per_K": {"300 K": null, "600 K": 42, "900 K": 28}, "undoped_seebeck_coefficient_by_axis_microvolt_per_K": {"best conducting": {"300 K": -592, "600 K": -361, "900 K": -289}, "second": {"300 K": 772, "600 K": 465, "900 K": 326}, "third": {"300 K": 144, "600 K": 102, "900 K": 91}}, "undoped_conductivity_over_relaxation_time_1e18_per_ohm_m_s": {"300 K": 1.5e-05, "600 K": 0.012, "900 K": 0.14}, "undoped_conductivity_over_relaxation_time_by_axis_1e18_per_ohm_m_s": {"best conducting": {"300 K": 2.9e-05, "600 K": 0.023, "900 K": 0.28}, "second": {"300 K": 1e-05, "600 K": 0.0077, "900 K": 0.087}, "third": {"300 K": 6e-06, "600 K": 0.0052, "900 K": 0.068}}, "undoped_carriers_of_each_sign_per_cm3": {"300 K": 70000000000000.0, "600 K": 6.4e+16, "900 K": 8.9e+17}, "fermi_level_below_the_valence_band_top_eV": {"300 K": [-0.04, 0.04, 0.2, null], "600 K": [-0.14, -0.01, 0.18, null], "900 K": [-0.23, -0.08, 0.15, null]}, "conductivity_mass_in_electron_masses": {"300 K": [0.3, 0.32, 0.42, null], "600 K": [0.35, 0.36, 0.45, null], "900 K": [0.41, 0.42, 0.49, null]}, "seebeck_mass_in_electron_masses": {"300 K": [0.32, 0.32, 0.37, null], "600 K": [0.34, 0.34, 0.4, null], "900 K": [0.38, 0.38, 0.43, null]}, "highest_power_factor_over_relaxation_time_1e10_W_per_m_K2_s": {"300 K": 2.3, "600 K": 6.7, "900 K": 13}, "doping_at_that_power_factor_per_cm3": {"300 K": 1e+19, "600 K": 3e+20, "900 K": 2e+20}, "seebeck_coefficient_at_that_power_factor_microvolt_per_K": {"300 K": 143, "600 K": 70, "900 K": 110}, "with_a_coefficient_of_at_least_100_microvolt_per_K": {"highest_power_factor_over_relaxation_time_1e10_W_per_m_K2_s": {"600 K": 6.6}, "doping_at_that_power_factor_per_cm3": {"600 K": 7e+19}, "seebeck_coefficient_at_that_power_factor_microvolt_per_K": {"600 K": 119}}, "gap_of_these_bands_eV": 0.59}, "ground_state": {"method": "r²SCAN+rVV10", "program": "dft", "energy_above_hull_meV_per_atom": 0, "magnetic_order": "none"}, "notes_on_the_results": {"notes": ["The bands are r²SCAN's, corrected by a fit to HSE06's own levels at 39 k-points. Near the edges the fit misses a point that is left out of it by about 6 meV, on average.", "The bands have a gap of 0.59 eV, against a gap of 0.34 eV in r²SCAN with spin–orbit coupling.", "Within 0.3 eV of their top, the valence bands have maxima at the zone-boundary point k = (1, 0, −1) (one valley). Here k is in the reciprocal axes of the conventional cell. Valleys with a barrier of under 15 meV between them count as one. Where two bands cross, the interpolation can make the crossing look like a valley.", "The sums count the calculated bands' states within 1.2 eV of the band edges, with BoltzTraP2's limit on the Fermi function's argument (fd._FD_XMAX) set to 60. For the second set, our script finds the mean squared velocity at each energy in bins of 0.005 meV, on up to eight randomly shifted k-meshes.", "BoltzTraP2 interpolated the bands from 983 k-points that symmetry leaves distinct, and misses further points near the edges by about 1 meV. The crystal's lattice planes lie up to 11.4 Å apart, so each k-point near a band edge was put on a line of 12 across the zone, at right angles to those planes. As a check, the sums were repeated with lines of half as many, and with a Fourier series that is smoother from one line to the next, each time with other random shifts. That changes the given tables of Seebeck coefficients and conductivities by 2% or less, with a coefficient's size taken as at least 86 μV/K and at most 500. Any that it changes by over 5%, or doesn't give, is null, as is an axis's coefficient wherever its conductivity is. So is any mass or power factor that rests on one, or itself changes by over 10%, or whose best doping isn't settled.", "The undoped crystal's own electrons and holes change the coefficient by 10 μV/K or more up to 10¹⁹ per cm³ at 900 K, and the second set's often at heavier doping and lower temperature too. Those values hang on the gap, and on giving electrons and holes the same relaxation time.", "The undoped values hang on the gap, and the coefficient above all on the assumption that electrons and holes have the same relaxation time. At 600 and 900 K the two sets disagree even in its sign, so the bands alone don't settle it. At 300 and 600 K they hold only for a perfect crystal, since a real one's defects can outnumber so few carriers.", "A Seebeck coefficient is also null where the Fermi level would lie over 0.5 eV beyond the gap, which wasn't calculated.", "The highest power factor is sought among the dopings of 10¹⁷ to 10²¹ per cm³ that give the coefficient the carriers' own sign, and leave the Fermi level within 0.5 eV of the gap. At 600 K its coefficient is under 100 μV/K in size, so the carriers' own conduction of heat would leave a poor thermoelectric.", "The remaining notes are on the crystal's structure and ground state.", "In r²SCAN+rVV10, a gap as narrow as this crystal's is often half the real one, or less."]}, "run_times": {"this_property": ["r²SCAN single point, 2 runs (10 atoms): 4 s (36 k-points) and 11 s (180 k-points) on 4 vCPUs (AMD EPYC).", "r²SCAN single point with band energies (10 atoms, 120 k-points, bands at 169 k-points): 8 s on 16 vCPUs (AMD EPYC).", "r²SCAN single point with band energies, 3 runs (10 atoms, 120 k-points): from 10 s (bands at 10 k-points) to 12 s (bands at 20 k-points) on 4 vCPUs (AMD EPYC), summing to 32 s.", "r²SCAN+SOC single point with band energies, 15 runs (10 atoms, 108 k-points): from 30 s (bands at 9 k-points) to 2.8 min (bands at 102 k-points) on 16 vCPUs, summing to 24 min.", "Gaussian-process model of a hybrid's correction to the bands, 3 runs: 1 to 2 s each on 4 vCPUs (AMD EPYC), summing to 4 s.", "HSE06+SOC single point with band energies, 2 runs (10 atoms, 25 k-points, light settings): 10 min (bands at 18 k-points) and 12 min (bands at 12 k-points) on 16 vCPUs (AMD EPYC).", "BoltzTraP2, band interpolation and Boltzmann transport, 3 runs (10 atoms, 7 bands): from 51 s to 2.1 min (both of those: 983 irreducible k-points) on 4 vCPUs (AMD EPYC), summing to 4.0 min.", "BoltzTraP2, band interpolation and search for valleys (10 atoms, 7 bands, 483 irreducible k-points): 47 s on 4 vCPUs (AMD EPYC).", "Together these used 13 vCPU-hours."]}}